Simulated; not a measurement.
{"formula": "LiGdF4", "space_group": "I4_1/a", "property": "the elastic constants, and the bulk, shear and Young's moduli, in HSE06+D3", "method": {"name": "small strains in HSE06, starting from the crystal as relaxed in HSE06+D3", "program": "dft", "run_in": "HSE06+D3", "as_run": ["The DFT code strained the relaxed crystal in HSE06+D3. Its stresses aren't corrected for its coarse k-mesh, since r²SCAN may not hold this insulator's state."], "in_general": "The crystal is relaxed in HSE06, with D3 dispersion if its ground state is in HSE06+D3 or has layers, chains or molecules, and strained slightly along each independent direction, in its magnetic order. Each cell's atoms are relaxed on a coarse k-mesh, and r²SCAN's change of stress on a fine one corrects for that, except in magnetic, correlated or nearly gapless insulators. The moduli are Hill's means at 0 K. The DFT code relaxes the crystal and each strained cell's atoms, and gives the stresses. Our own scripts combine them and fit the constants."}, "notes": ["The DFT code strained the relaxed crystal in HSE06+D3. Its stresses aren't corrected for its coarse k-mesh, since r²SCAN may not hold this insulator's state."], "values": {"bulk_modulus_in_HSE06+D3_in_GPa": 87, "shear_modulus_in_HSE06+D3_in_GPa": 33, "Young's_modulus_in_HSE06+D3_in_GPa": 88}, "structure": {"origin_choice": 2, "cell": {"a": 5.172, "c": 10.926}, "sites": [["Li", "4a", 0, 0.25, 0.125], ["Gd", "4b", 0, 0.25, 0.625], ["F", "16f", 0.1598, 0.0273, 0.7945]], "relaxed_in": "HSE06+D3", "starting_structure": "a calculated one, made by putting other elements into a structure from the Materials Project or the Crystallography Open Database and relaxing it with the learned potential PET-OMat"}, "notes_on_the_results": {"notes": ["Elastic constants in GPa (atoms relaxed under strains of about 1%, x along a and y in the plane of a and b): C₁₁ = 122, C₁₂ = 59.2, C₁₃ = 66.1, C₃₃ = 164, C₄₄ = 39.4, C₆₆ = 26.6, C₁₆ = 13.0.", "A polycrystal, by Hill's mean: bulk modulus 86.9 GPa, shear modulus 33.1 GPa, Young's modulus 88.2 GPa, Poisson's ratio 0.33."]}, "run_times": {"this_calculation": ["HSE06+D3 relaxation in a fixed cell for the elastic constants, 5 runs (12 atoms, 3×3×3 k-mesh, spin-polarised): from 19 s (3 steps) to 27 s (4 steps) on 16 vCPUs (AMD EPYC), summing to 2.0 min."]}}